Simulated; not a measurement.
{"formula": "Sc6Ag5Zn", "space_group": "Immm", "property": "relaxed structure and formation energy", "method": {"name": "r²SCAN", "program": "dft", "known_error": "On alloys and other crystals with few anions or none in our tests, it missed measured formation enthalpies by 0.05 eV per atom and volumes by 1.5% on average. Its competing phases and elements may have used any of our builds. Put on one zero, their energies agreed within 0.13 meV per atom in nine of ten, but about one magnetic run in fifty ended in another state."}, "notes": ["A learned potential took the relaxation's first steps, and DFT finished it. No distortion of lower symmetry was looked for, except any that an order of spins or orbitals brings, so the crystal may be unstable against one.", "The hull is built from a list of measured and predicted phases of these elements, in the same method. Most of those were relaxed by a learned potential and then loosely by DFT, which in a few left the potential's cell as it was.", "In our tests the cohesive energies of 22 transition metals missed by 0.4 eV per atom on average, and a compound carries its elements' errors in proportion.", "The states at the Fermi level are averaged over about 0.1 eV.", "A label such as Sc1 counts that element's sites, in the structure's order.", "The formation energy is relative to hcp Sc (ferromagnetic in r²SCAN, unlike the real metal; the moments lower that metal by about 40 meV per Sc atom), fcc Ag and hcp Zn."], "caution": "Some of these results are doubtful; see the notes after them.", "structure": {"cell": {"a": 4.815, "b": 6.79, "c": 14.463}, "sites": [["Sc", "4g", 0, 0.2536, 0], ["Sc", "8l", 0, 0.2482, 0.3347], ["Ag", "2b", 0, 0.5, 0.5], ["Ag", "4i", 0, 0, 0.1664], ["Ag", "4j", 0.5, 0, 0.3337], ["Zn", "2c", 0.5, 0.5, 0]], "relaxed_in": "r²SCAN", "before_relaxation": {"source": "a calculated one from the Alexandria database", "space_group": "Immm", "cell": {"a": 4.864, "b": 6.778, "c": 14.579}, "sites": [["Sc", "4g", 0, 0.254, 0], ["Sc", "8l", 0, 0.248, 0.3346], ["Ag", "2b", 0, 0.5, 0.5], ["Ag", "4i", 0, 0, 0.1661], ["Ag", "4j", 0.5, 0, 0.3338], ["Zn", "2c", 0.5, 0.5, 0]]}}, "values": {"formation_energy_eV_per_atom": -0.288, "energy_above_hull_meV_per_atom": 3, "cohesive_energy_eV_per_atom": 3.62, "band_gap_eV": 0.0, "states_at_fermi_level_per_eV_per_atom": 0.66, "unenhanced_sommerfeld_coefficient_mJ_per_K2_per_mol_of_atoms": 1.56, "density_g_per_cm3": 6.14, "volume_Å3_per_atom": 19.7, "magnetic_order": "none", "dimensions_of_bonding": 3, "is_polar": false, "nearest_neighbours_Å": {"Sc–Ag": 2.93, "Sc–Zn": 2.93}, "neighbours": {"Sc1": "6 Ag (2 at 2.93 and 4 at 2.96 Å), 2 Zn at 2.93 Å and 6 Sc (1 at 3.35, 4 at 3.39 and 1 at 3.44 Å)", "Sc2": "1 Zn at 2.93 Å, 7 Ag at 2.94 to 2.98 Å and 6 Sc at 3.37 to 3.43 Å", "Ag1": "8 Sc (4 at 2.94 and 4 at 2.96 Å), 2 Zn at 3.40 Å and 4 Ag at 3.40 Å", "Ag2": "8 Sc (4 at 2.95 and 4 at 2.96 Å) and 6 Ag (4 at 3.40 and 2 at 3.41 Å)", "Ag3": "8 Sc (2 at 2.93, 4 at 2.94 and 2 at 2.98 Å), 4 Ag (2 at 3.40 and 2 at 3.41 Å) and 2 Zn at 3.40 Å", "Zn": "8 Sc at 2.93 Å and 6 Ag at 3.40 Å"}, "lowest_mixture_of_other_formulas": [{"formula": "Sc4Ag3Zn", "space_group": "P4/mmm", "share_of_atoms": 0.667, "formation_energy_eV_per_atom": -0.303, "structure_is_from": "Alexandria"}, {"formula": "ScAg", "space_group": "Pm-3m", "share_of_atoms": 0.333, "formation_energy_eV_per_atom": -0.266, "structure_is_from": "the Materials Project"}], "energy_above_that_mixture_meV_per_atom": 3}, "notes_on_the_results": {"notes": ["Another structure of this formula, one built by analogy with a form of Sc₆Cu₅Zn, in space group Cmmm, lies 1 meV per atom below the crystal, which counts as a tie, and has nearly the same volume.", "No lower state came from starting with parallel or opposed spins."]}, "run_times": {"relaxation_and_ground_state": ["The learned potential PET-MAD, first guess at the structure, which DFT may not use (12 atoms): 8 s on 4 vCPUs (AMD EPYC).", "r²SCAN single point, 11 runs (12 atoms): from 13 s (144 k-points, light settings) to 44 s (144 k-points, spin-polarised, light settings) on 4 vCPUs (Intel Xeon), summing to 5.7 min.", "r²SCAN single point, 5 runs: from 16 s (12 atoms, 432 k-points) to 39 s (24 atoms, 72 k-points, spin-polarised, light settings) on 16 vCPUs (Intel Xeon), summing to 2.3 min.", "r²SCAN relaxation (12 atoms, 160 k-points, 4 steps): 13 s on 16 vCPUs (Intel Xeon).", "r²SCAN single point with band energies (12 atoms, 192 k-points, bands at 175 k-points): 15 s on 16 vCPUs (AMD EPYC).", "Together these used 68 vCPU-minutes."]}}